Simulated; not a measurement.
{"series": "Monolayers with Nb on the site of a cation", "what_changes": "the host", "about": "These values are gathered from the members' own records, and the series may have further members that aren't given here. A pair of members is compared in the methods that have both. The methods disagree on it if two put it in opposite orders, each by more than any stated margin, and it's otherwise too close to tell if one is within that margin. Signs are counted likewise. A percentage is null where the mean size is within the margin. Agreement between methods doesn't show that they're right.", "quantities": [{"quantity": "the neutral defect's formation energy, with every element from its own phase, in eV", "methods_and_checks": ["Plane-wave DFT, of single defects or pairs in free-standing monolayers, in cells of 72 to 252 sites at Γ, with no spin–orbit coupling. Each charge's lowest shape and spin was searched for, and charged cells are corrected to a lone defect. HSE06, r²SCAN+rVV10 and rev-vdW-DF2 are relaxed on their own lattices. The screened hybrid, whose exact exchange follows the sheet's screening, is a single point on HSE06's structure. X_Y is X on a site of Y, v a vacancy, ad an adatom and i an interstitial. The levels missed their lab check, by about 15% of the gap against 12 that were measured on substrates, and ordered those no better than chance. HSE06's type of doping was right in 24 of 26 cases. No formation energy was checked against a measurement."], "members": [{"member": "Nb_Mo in MoS₂", "HSE06": -0.33, "r²SCAN+rVV10": -0.38, "rev-vdW-DF2": -0.22}, {"member": "Nb_W in WS₂", "HSE06": -0.55, "r²SCAN+rVV10": -0.63, "rev-vdW-DF2": -0.48}, {"member": "Nb_W in WSe₂", "note": "The defect overlaps its images, so this value depends on the cell's size. In r²SCAN+rVV10 it moves by +0.15 eV from Γ to the zone's boundary. In r²SCAN+rVV10 and rev-vdW-DF2 a carrier spreads over the cell, unlike in HSE06.", "HSE06": -0.88, "r²SCAN+rVV10": -0.96, "rev-vdW-DF2": -0.81}, {"member": "Nb_Mo in MoSe₂", "HSE06": -0.47, "r²SCAN+rVV10": -0.48, "rev-vdW-DF2": -0.37}, {"member": "Nb_Mo in MoTe₂", "HSE06": -0.57, "r²SCAN+rVV10": -0.55, "rev-vdW-DF2": -0.42}, {"member": "Nb_B in h-BN", "note": "The defect bends or strains the whole cell, so its energies depend on the cell's size, and a substrate would change them.", "HSE06": 5.95, "r²SCAN+rVV10": 6.05, "rev-vdW-DF2": 6.21}, {"member": "Nb_In in InSe", "HSE06": 1.5, "r²SCAN+rVV10": 1.69, "rev-vdW-DF2": 1.82}, {"member": "Nb_Hf in HfS₂", "HSE06": 2.37, "r²SCAN+rVV10": 2.43, "rev-vdW-DF2": 2.29}, {"member": "Nb_Zr in ZrS₂", "HSE06": 2.34, "r²SCAN+rVV10": 2.4, "rev-vdW-DF2": 2.22}, {"member": "Nb_Hf in HfSe₂", "HSE06": 2.22, "r²SCAN+rVV10": 2.26, "rev-vdW-DF2": 2.11}, {"member": "Nb_Zr in ZrSe₂", "HSE06": 2.26, "r²SCAN+rVV10": 2.32, "rev-vdW-DF2": 2.1}, {"member": "Nb_Pt in PtSe₂", "note": "Its reservoir is a metal that HSE06 suits poorly.", "HSE06": -0.53, "r²SCAN+rVV10": -0.75, "rev-vdW-DF2": -0.51}, {"member": "Nb_Pt in PtS₂", "note": "Its reservoir is a metal that HSE06 suits poorly.", "r²SCAN+rVV10": -1.24, "rev-vdW-DF2": -1.01}, {"member": "Nb_Sn in SnS₂", "HSE06": -1.33, "r²SCAN+rVV10": -1.15, "rev-vdW-DF2": -1.17}, {"member": "Nb_Sn in SnSe₂", "HSE06": -1.05, "r²SCAN+rVV10": -0.91, "rev-vdW-DF2": -0.98}, {"member": "Nb_Pd in PdSe₂", "note": "Its reservoir is a metal that HSE06 suits poorly.", "HSE06": 0.86, "r²SCAN+rVV10": 0.27, "rev-vdW-DF2": 0.48}, {"member": "Nb_Ga in GaSe", "HSE06": 1.8, "r²SCAN+rVV10": 1.94, "rev-vdW-DF2": 2.15}, {"member": "Nb_Ga in GaS", "HSE06": 1.64, "r²SCAN+rVV10": 1.79, "rev-vdW-DF2": 1.97}, {"member": "Nb_Mo in MoSi₂N₄", "HSE06": -0.26, "r²SCAN+rVV10": -0.32, "rev-vdW-DF2": -0.29}, {"member": "Nb_W in WSi₂N₄", "note": "In r²SCAN+rVV10 and rev-vdW-DF2 a carrier spreads over the cell, unlike in HSE06.", "HSE06": -0.29, "r²SCAN+rVV10": -0.37, "rev-vdW-DF2": -0.31}, {"member": "Nb_Mo in MoSSe", "HSE06": -0.44, "r²SCAN+rVV10": -0.46, "rev-vdW-DF2": -0.29}, {"member": "Nb_W in WSSe", "HSE06": -0.73, "r²SCAN+rVV10": -0.8, "rev-vdW-DF2": -0.63}, {"member": "Nb_W in WTe₂", "note": "The defect overlaps its images, so this value depends on the cell's size. In r²SCAN+rVV10 it moves by +0.13 eV from Γ to the zone's boundary. In rev-vdW-DF2 a carrier spreads over the cell, unlike in HSE06.", "HSE06": -1.21, "r²SCAN+rVV10": -1.27}, {"member": "Nb_Pd in PdS₂", "note": "Its reservoir is a metal that HSE06 suits poorly.", "HSE06": 0.42, "r²SCAN+rVV10": -0.12, "rev-vdW-DF2": 0.06}, {"member": "Nb_Zr in ZrNCl", "note": "A carrier spreads over the cell, so this value depends on the cell's size. In r²SCAN+rVV10 it moves by +0.19 eV from Γ to the zone's boundary.", "HSE06": 2.69, "r²SCAN+rVV10": 2.57, "rev-vdW-DF2": 2.37}, {"member": "Nb_Ti in TiS₃", "HSE06": 0.76, "r²SCAN+rVV10": 0.73, "rev-vdW-DF2": 0.65}]}, {"quantity": "the (+1/0) level, in eV above the middle of each method's own gap", "methods_and_checks": ["Plane-wave DFT, of single defects or pairs in free-standing monolayers, in cells of 72 to 252 sites at Γ, with no spin–orbit coupling. Each charge's lowest shape and spin was searched for, and charged cells are corrected to a lone defect. HSE06, r²SCAN+rVV10 and rev-vdW-DF2 are relaxed on their own lattices. The screened hybrid, whose exact exchange follows the sheet's screening, is a single point on HSE06's structure. X_Y is X on a site of Y, v a vacancy, ad an adatom and i an interstitial. The levels missed their lab check, by about 15% of the gap against 12 that were measured on substrates, and ordered those no better than chance. HSE06's type of doping was right in 24 of 26 cases. No formation energy was checked against a measurement."], "members": [{"member": "Nb_Mo in MoS₂", "note": "HSE06's gap is 2.22 eV. At the charge +1, r²SCAN+rVV10 has another shape or spin than HSE06, and rev-vdW-DF2 starts from that.", "HSE06": -1.3, "screened hybrid": -1.25, "r²SCAN+rVV10": -1.17, "rev-vdW-DF2": -1.14}, {"member": "Nb_W in WS₂", "note": "HSE06's gap is 2.36 eV. The defect overlaps its images, so this value depends on the cell's size. In r²SCAN+rVV10 it moves by -0.14 eV from Γ to the zone's boundary.", "HSE06": -1.43, "screened hybrid": -1.39, "r²SCAN+rVV10": -1.26}, {"member": "Nb_W in WSe₂", "note": "HSE06's gap is 2.08 eV. The defect overlaps its images, so this value depends on the cell's size.", "HSE06": -1.25}, {"member": "Nb_Mo in MoSe₂", "note": "HSE06's gap is 1.98 eV. The defect overlaps its images, so this value depends on the cell's size. In r²SCAN+rVV10 it moves by -0.20 eV from Γ to the zone's boundary.", "HSE06": -1.22, "screened hybrid": -1.15, "r²SCAN+rVV10": -1.04}, {"member": "Nb_Mo in MoTe₂", "note": "HSE06's gap is 1.57 eV. The defect overlaps its images, so this value depends on the cell's size. In r²SCAN+rVV10 it moves by -0.14 eV from Γ to the zone's boundary.", "HSE06": -0.97, "screened hybrid": -0.89, "r²SCAN+rVV10": -0.8, "rev-vdW-DF2": -0.77}, {"member": "Nb_B in h-BN", "note": "HSE06's gap is 5.67 eV.", "HSE06": -0.98, "screened hybrid": -0.86, "r²SCAN+rVV10": -1.18, "rev-vdW-DF2": -0.86}, {"member": "Nb_In in InSe", "note": "HSE06's gap is 2.27 eV.", "HSE06": -0.42, "screened hybrid": -0.48, "r²SCAN+rVV10": -0.45, "rev-vdW-DF2": -0.1}, {"member": "Nb_Hf in HfS₂", "note": "HSE06's gap is 2.18 eV.", "HSE06": -0.04, "screened hybrid": -0.06, "r²SCAN+rVV10": 0.01, "rev-vdW-DF2": 0.06}, {"member": "Nb_Zr in ZrS₂", "note": "HSE06's gap is 2.05 eV.", "HSE06": 0.16, "screened hybrid": 0.15, "r²SCAN+rVV10": 0.19, "rev-vdW-DF2": 0.18}, {"member": "Nb_Hf in HfSe₂", "note": "HSE06's gap is 1.36 eV.", "HSE06": -0.29, "screened hybrid": -0.29, "r²SCAN+rVV10": -0.22, "rev-vdW-DF2": -0.11}, {"member": "Nb_Zr in ZrSe₂", "note": "HSE06's gap is 1.21 eV.", "HSE06": -0.1, "screened hybrid": -0.09, "r²SCAN+rVV10": -0.05, "rev-vdW-DF2": -0.02}, {"member": "Nb_Pt in PtSe₂", "note": "HSE06's gap is 1.98 eV.", "HSE06": -0.25, "screened hybrid": -0.16, "r²SCAN+rVV10": -0.14, "rev-vdW-DF2": -0.05}, {"member": "Nb_Pt in PtS₂", "note": "HSE06's gap is 2.69 eV.", "HSE06": -0.14, "screened hybrid": -0.09, "r²SCAN+rVV10": -0.05, "rev-vdW-DF2": 0.01}, {"member": "Nb_Sn in SnS₂", "note": "HSE06's gap is 2.52 eV.", "HSE06": -0.06, "screened hybrid": -0.08, "r²SCAN+rVV10": -0.06, "rev-vdW-DF2": 0.0}, {"member": "Nb_Sn in SnSe₂", "note": "HSE06's gap is 1.52 eV.", "HSE06": -0.08, "screened hybrid": -0.1, "r²SCAN+rVV10": -0.1, "rev-vdW-DF2": -0.13}, {"member": "Nb_Pd in PdSe₂", "note": "HSE06's gap is 2.21 eV.", "HSE06": -0.64, "screened hybrid": -0.64, "r²SCAN+rVV10": -0.61, "rev-vdW-DF2": -0.52}, {"member": "Nb_Ga in GaSe", "note": "HSE06's gap is 2.85 eV.", "HSE06": -0.86, "screened hybrid": -0.92, "r²SCAN+rVV10": -0.9, "rev-vdW-DF2": -0.45}, {"member": "Nb_Ga in GaS", "note": "HSE06's gap is 3.24 eV.", "HSE06": -0.83, "screened hybrid": -0.91, "r²SCAN+rVV10": -0.85, "rev-vdW-DF2": -0.6}, {"member": "Nb_Mo in MoSi₂N₄", "note": "HSE06's gap is 2.28 eV. The defect overlaps its images, so this value depends on the cell's size.", "HSE06": -1.31, "screened hybrid": -1.29}, {"member": "Nb_W in WSi₂N₄", "note": "No such level was found in or near the gap."}, {"member": "Nb_Mo in MoSSe", "note": "HSE06's gap is 2.10 eV.", "HSE06": -1.22, "screened hybrid": -1.17, "r²SCAN+rVV10": -1.09}, {"member": "Nb_W in WSSe", "note": "HSE06's gap is 2.24 eV. The defect overlaps its images, so this value depends on the cell's size. In r²SCAN+rVV10 it moves by -0.14 eV from Γ to the zone's boundary. At the charge +1, r²SCAN+rVV10 has another shape or spin than HSE06, and rev-vdW-DF2 starts from that.", "HSE06": -1.34, "screened hybrid": -1.29, "r²SCAN+rVV10": -1.2}, {"member": "Nb_W in WTe₂", "note": "HSE06's gap is 1.53 eV. The defect overlaps its images, so this value depends on the cell's size.", "HSE06": -0.94, "screened hybrid": -0.88}, {"member": "Nb_Pd in PdS₂", "note": "HSE06's gap is 2.19 eV.", "HSE06": -0.63, "screened hybrid": -0.6, "r²SCAN+rVV10": -0.59, "rev-vdW-DF2": -0.53}, {"member": "Nb_Zr in ZrNCl", "note": "HSE06's gap is 2.89 eV. A carrier spreads over the cell, so this is a shallow, band-like level whose depth is mostly set by the cell's size, above all in the screened hybrid. In r²SCAN+rVV10 it moves by +0.19 eV from Γ to the zone's boundary.", "HSE06": 1.02, "screened hybrid": 1.09, "r²SCAN+rVV10": 0.72, "rev-vdW-DF2": 0.59}, {"member": "Nb_Ti in TiS₃", "note": "HSE06's gap is 1.09 eV.", "HSE06": -0.14, "screened hybrid": -0.15, "r²SCAN+rVV10": -0.16, "rev-vdW-DF2": -0.21}], "agreement": {"margin": 0.1, "all methods": {"on_each_member's_sign": {"agree": 17, "disagree": 0, "too_close_to_tell": 7}, "on_each_pair's_order": {"agree": 214, "disagree": 3, "too_close_to_tell": 59}}, "screened hybrid against HSE06": {"on_each_member's_sign": {"agree": 19, "disagree": 0, "too_close_to_tell": 5}, "on_each_pair's_order": {"agree": 233, "disagree": 0, "too_close_to_tell": 43}, "mean_difference": 0.0213, "mean_absolute_difference_as_percent_of_the_mean_size": 6.5, "mean_absolute_difference_in_changes_between_members_as_percent_of_their_mean_size": 8.5}, "r²SCAN+rVV10 against HSE06": {"on_each_member's_sign": {"agree": 17, "disagree": 0, "too_close_to_tell": 5}, "on_each_pair's_order": {"agree": 193, "disagree": 1, "too_close_to_tell": 37}, "mean_difference": 0.0345, "mean_absolute_difference_as_percent_of_the_mean_size": 14.3, "mean_absolute_difference_in_changes_between_members_as_percent_of_their_mean_size": 18.1}, "rev-vdW-DF2 against HSE06": {"on_each_member's_sign": {"agree": 11, "disagree": 0, "too_close_to_tell": 7}, "on_each_pair's_order": {"agree": 116, "disagree": 2, "too_close_to_tell": 35}, "mean_difference": 0.106, "mean_absolute_difference_as_percent_of_the_mean_size": 33.7, "mean_absolute_difference_in_changes_between_members_as_percent_of_their_mean_size": 30.8}}}, {"quantity": "the (0/-1) level, in eV above the middle of each method's own gap", "methods_and_checks": ["Plane-wave DFT, of single defects or pairs in free-standing monolayers, in cells of 72 to 252 sites at Γ, with no spin–orbit coupling. Each charge's lowest shape and spin was searched for, and charged cells are corrected to a lone defect. HSE06, r²SCAN+rVV10 and rev-vdW-DF2 are relaxed on their own lattices. The screened hybrid, whose exact exchange follows the sheet's screening, is a single point on HSE06's structure. X_Y is X on a site of Y, v a vacancy, ad an adatom and i an interstitial. The levels missed their lab check, by about 15% of the gap against 12 that were measured on substrates, and ordered those no better than chance. HSE06's type of doping was right in 24 of 26 cases. No formation energy was checked against a measurement."], "members": [{"member": "Nb_Mo in MoS₂", "note": "HSE06's gap is 2.22 eV.", "HSE06": -0.46, "screened hybrid": -0.42, "r²SCAN+rVV10": -0.35, "rev-vdW-DF2": -0.38}, {"member": "Nb_W in WS₂", "note": "HSE06's gap is 2.36 eV. In r²SCAN+rVV10 with spin–orbit coupling a carrier spreads over the cell, unlike in HSE06.", "HSE06": -0.57, "screened hybrid": -0.53, "r²SCAN+rVV10": -0.45, "rev-vdW-DF2": -0.45}, {"member": "Nb_W in WSe₂", "note": "HSE06's gap is 2.08 eV. The defect overlaps its images, so this value depends on the cell's size. In r²SCAN+rVV10 it moves by -0.15 eV from Γ to the zone's boundary. In r²SCAN+rVV10, rev-vdW-DF2 and r²SCAN+rVV10 with spin–orbit coupling a carrier spreads over the cell, unlike in HSE06.", "HSE06": -0.53, "screened hybrid": -0.48, "r²SCAN+rVV10": -0.41, "rev-vdW-DF2": -0.37}, {"member": "Nb_Mo in MoSe₂", "note": "HSE06's gap is 1.98 eV.", "HSE06": -0.45, "screened hybrid": -0.4, "r²SCAN+rVV10": -0.35, "rev-vdW-DF2": -0.33}, {"member": "Nb_Mo in MoTe₂", "note": "HSE06's gap is 1.57 eV.", "HSE06": -0.31, "screened hybrid": -0.26, "r²SCAN+rVV10": -0.23, "rev-vdW-DF2": -0.21}, {"member": "Nb_B in h-BN", "note": "HSE06's gap is 5.67 eV. In rev-vdW-DF2 electrons reach far into the cell's vacuum, so that state may not be bound.", "HSE06": 1.85, "screened hybrid": 2.02, "r²SCAN+rVV10": 1.55, "rev-vdW-DF2": 1.77}, {"member": "Nb_In in InSe", "note": "HSE06's gap is 2.27 eV.", "HSE06": 1.31, "screened hybrid": 1.32, "r²SCAN+rVV10": 1.23}, {"member": "Nb_Hf in HfS₂", "note": "HSE06's gap is 2.18 eV.", "HSE06": 0.64, "screened hybrid": 0.59, "r²SCAN+rVV10": 0.56, "rev-vdW-DF2": 0.53}, {"member": "Nb_Zr in ZrS₂", "note": "HSE06's gap is 2.05 eV.", "HSE06": 0.75, "screened hybrid": 0.7, "r²SCAN+rVV10": 0.68, "rev-vdW-DF2": 0.6}, {"member": "Nb_Hf in HfSe₂", "note": "HSE06's gap is 1.36 eV.", "HSE06": 0.28, "screened hybrid": 0.25, "r²SCAN+rVV10": 0.25, "rev-vdW-DF2": 0.22}, {"member": "Nb_Zr in ZrSe₂", "note": "HSE06's gap is 1.21 eV. The defect overlaps its images, so this value depends on the cell's size. In r²SCAN+rVV10 it moves by +0.15 eV from Γ to the zone's boundary.", "HSE06": 0.36, "screened hybrid": 0.34, "r²SCAN+rVV10": 0.34, "rev-vdW-DF2": 0.25}, {"member": "Nb_Pt in PtSe₂", "note": "HSE06's gap is 1.98 eV. At the charge -1, r²SCAN+rVV10 has another shape or spin than HSE06, and rev-vdW-DF2 starts from that.", "HSE06": 0.95, "screened hybrid": 0.96, "r²SCAN+rVV10": 0.92, "rev-vdW-DF2": 0.86}, {"member": "Nb_Pt in PtS₂", "note": "HSE06's gap is 2.69 eV.", "HSE06": 1.21, "screened hybrid": 1.16, "r²SCAN+rVV10": 1.22, "rev-vdW-DF2": 1.08}, {"member": "Nb_Sn in SnS₂", "note": "HSE06's gap is 2.52 eV.", "HSE06": 0.74, "screened hybrid": 0.73, "r²SCAN+rVV10": 0.69, "rev-vdW-DF2": 0.72}, {"member": "Nb_Sn in SnSe₂", "note": "HSE06's gap is 1.52 eV.", "HSE06": 0.52, "screened hybrid": 0.52, "r²SCAN+rVV10": 0.49, "rev-vdW-DF2": 0.44}, {"member": "Nb_Pd in PdSe₂", "note": "HSE06's gap is 2.21 eV. At the charge -1, r²SCAN+rVV10 has another shape or spin than HSE06, and rev-vdW-DF2 starts from that. At the charge -1 the same atoms were 0.3 eV lower as another defect, in HSE06, which isn't counted.", "r²SCAN+rVV10": 0.59, "rev-vdW-DF2": 0.49}, {"member": "Nb_Ga in GaSe", "note": "HSE06's gap is 2.85 eV.", "HSE06": 1.02, "screened hybrid": 1.03, "r²SCAN+rVV10": 0.94, "rev-vdW-DF2": 1.08}, {"member": "Nb_Ga in GaS", "note": "HSE06's gap is 3.24 eV.", "HSE06": 1.12, "screened hybrid": 1.13, "r²SCAN+rVV10": 1.07, "rev-vdW-DF2": 1.05}, {"member": "Nb_Mo in MoSi₂N₄", "note": "HSE06's gap is 2.28 eV.", "HSE06": -0.58, "screened hybrid": -0.56, "r²SCAN+rVV10": -0.5, "rev-vdW-DF2": -0.44}, {"member": "Nb_W in WSi₂N₄", "note": "HSE06's gap is 2.64 eV. In r²SCAN+rVV10, rev-vdW-DF2 and r²SCAN+rVV10 with spin–orbit coupling a carrier spreads over the cell, unlike in HSE06.", "HSE06": -0.79, "screened hybrid": -0.74, "r²SCAN+rVV10": -0.67, "rev-vdW-DF2": -0.6}, {"member": "Nb_Mo in MoSSe", "note": "HSE06's gap is 2.10 eV.", "HSE06": -0.41, "screened hybrid": -0.37, "r²SCAN+rVV10": -0.32, "rev-vdW-DF2": -0.35}, {"member": "Nb_W in WSSe", "note": "HSE06's gap is 2.24 eV. In r²SCAN+rVV10 with spin–orbit coupling a carrier spreads over the cell, unlike in HSE06.", "HSE06": -0.53, "screened hybrid": -0.49, "r²SCAN+rVV10": -0.43, "rev-vdW-DF2": -0.42}, {"member": "Nb_W in WTe₂", "note": "HSE06's gap is 1.53 eV. The defect overlaps its images, so this value depends on the cell's size. In r²SCAN+rVV10 it moves by -0.13 eV from Γ to the zone's boundary. In rev-vdW-DF2 and r²SCAN+rVV10 with spin–orbit coupling a carrier spreads over the cell, unlike in HSE06.", "HSE06": -0.34, "screened hybrid": -0.29, "r²SCAN+rVV10": -0.23, "rev-vdW-DF2": -0.2}, {"member": "Nb_Pd in PdS₂", "note": "HSE06's gap is 2.19 eV.", "HSE06": 0.92, "screened hybrid": 0.78, "r²SCAN+rVV10": 0.64, "rev-vdW-DF2": 0.5}, {"member": "Nb_Zr in ZrNCl", "note": "No such level was found in or near the gap."}, {"member": "Nb_Ti in TiS₃", "note": "HSE06's gap is 1.09 eV. At the charge -1 the carrier is lower when spread over the cell in HSE06, where a higher state that holds it is counted.", "HSE06": 0.86, "screened hybrid": 0.74}]}]}